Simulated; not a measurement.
{"formula": "Cr5Ge3", "space_group": "I4/mcm", "property": "surface energy and work function", "of": {"face": "(1 1 0)", "terminations": ["half a plane of Ge, with Cr2Ge at 1.10 Å beneath it as cut", "half a plane of Ge, with Cr2Ge at 1.10 Å beneath it as cut"]}, "method": {"name": "r²SCAN on a slab", "program": "dft", "known_error": "In our r²SCAN tests on four faces of Fe and Ni, work functions were 0.25 to 1.0 eV too low, and Fe's mean surface energy matched measurement; other magnets' are untested."}, "notes": ["The slab was started in the crystal's magnetic order, and no other was tried at the face.", "The surface stress is rough: in our test on one face of a metal, it went from 0.8 to 1.9 N/m with the mesh and the thickness.", "The moments are sizes, for each element's outermost atoms, however deep those lie. Each is within a sphere whose radius is about 0.4 of its atom's shortest bond, so a change in that bond at the face changes the value by that alone.", "The cut leaves half of one plane on each side, and a face that ends in a whole plane can have very different values.", "The cut breaks 35.1 Cr–Ge (2.58 to 2.72 Å) and 2.9 Ge–Ge (2.48 Å) bonds per nm², for the two new faces together.", "The slab's two sides end in the same planes, but their atoms may lie differently, so its energy and stress are their means, and any pair of numbers has one for each.", "The slab is bare and stoichiometric. A learned potential (PET-OMat) chose its cut and starting positions, from which r²SCAN relaxed it, with its middle held. A reconstruction may have been missed, and no other thickness was tried.", "The remaining notes are on the crystal's structure and ground state.", "r²SCAN can give a metal moments that are too large, or that the real one lacks, and can choose the wrong order.", "r²SCAN's large moments on Cr made several metals' volumes over 5% too large in our tests."], "caution": "The crystal's structure or ground state is in some doubt; see the notes after the results.", "values": {"mean_surface_energy_J_per_m2": 1.12, "work_function_eV": [4.79, 4.8], "mean_tensile_surface_stress_averaged_over_directions_N_per_m": 2.5, "outer_atoms_move_out_from_slab_middle_A": [{"Ge": -0.02}, {"Ge": -0.02}], "moment_within_spheres_of_topmost_atoms_μB": [{"Cr": 3.37}, {"Cr": 3.37}], "their_moment_within_spheres_in_the_crystal_μB": [{"Cr": 3.04}, {"Cr": 3.04}]}, "structure": {"cell": {"a": 9.737, "c": 4.964}, "sites": [["Cr", "4b", 0, 0.5, 0.25], ["Cr", "16k", 0.0761, 0.2319, 0], ["Ge", "4a", 0, 0, 0.25], ["Ge", "8h", 0.1668, 0.6668, 0]], "relaxed_in": "r²SCAN", "starting_structure": "a calculated one from the Materials Project", "slab": {"atoms": 64, "thickness_A": 13.8, "surface_cell": {"a": 7.32, "b": 9.93, "gamma": 109.8}}}, "ground_state": {"method": "r²SCAN", "program": "dft", "energy_above_hull_meV_per_atom": 0, "magnetic_order": "antiferromagnetic"}, "notes_on_the_results": {"notes": ["Another cut of this face gives 1.23 J/m², as the mean of its two sides.", "Another cut of this face gives 1.2 J/m².", "The remaining notes are on the crystal's structure and ground state.", "In its magnetic order, a distortion shifts atoms by up to 0.08 Å, which is averaged out in the structure that is given."]}, "run_times": {"this_property": ["The learned potential PET-OMat, first guess at the structure, which DFT may not use (16 atoms): 7 s on 4 vCPUs (Intel Xeon).", "The learned potential PET-OMat, screening and relaxations of candidate slabs, 3 runs (at most 96 atoms): from 84 s (1 face) to 5.2 min (12 faces) on 16 vCPUs (AMD EPYC), summing to 8.9 min.", "r²SCAN relaxation in a fixed cell, 5 runs (spin-polarised, cell with vacuum): from 2.8 min (32 atoms, 40 k-points, 6 steps) to 8.0 min (64 atoms, 20 k-points, 6 steps) on 16 vCPUs (AMD EPYC), summing to 27 min.", "r²SCAN relaxation in a fixed cell (96 atoms, 15 k-points, spin-polarised, cell with vacuum, 6 steps): 8.3 min on 32 vCPUs (AMD EPYC).", "r²SCAN single point, 10 runs (spin-polarised): from 2.2 min (32 atoms, 88 k-points, cell with vacuum) to 7.9 min (32 atoms, 480 k-points) on 16 vCPUs (AMD EPYC), summing to 49 min.", "r²SCAN single point, 2 runs (spin-polarised, cell with vacuum): 3.5 min (64 atoms, 48 k-points) and 15 min (96 atoms, 32 k-points) on 32 vCPUs.", "Together these used 37 vCPU-hours.", "These runs were for 6 cuts of its faces together."]}}